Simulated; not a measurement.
{"formula": "B2AsP", "space_group": "P-4m2", "property": "point defect", "of": {"defect": "Be on B's site"}, "method": {"name": "r²SCAN supercell at one k-point, searched from several starting structures in PBEsol, corrected for its size, and set against HSE06's band edges", "program": "VASP 6.6.1, with our DFT code for the band edges and the permittivity, and pydefect 0.10.1 for the correction", "known_error": "Twenty-four acceptors' levels were 0.26 eV from measured ones on average, and mostly too deep; formation energies were 0.5 eV off for Schottky and Frenkel pairs, nearly all in halides, and a like calculation of neutral oxygen vacancies was 0.8 eV off."}, "notes": ["Charges from +1 to −1 were calculated, in a supercell of 68 atoms whose images lie 9.9 Å apart. There, at one mean-value k-point, away from Γ, VASP relaxed eight defect structures with PBEsol, and then, with r²SCAN, the best at each charge that the defect held. A relaxation stops, often at its first step in the second functional, once it is predicted to gain under 4 meV more in the first or 8 meV in the second, and that gain is counted. One that runs out of steps may have up to 50 meV left. The size correction (after Kumagai and Oba) uses a static permittivity of 9.1 to 9.2 by axis.", "Only the nearest neighbours are listed, so longer bonds may be left out.", "The remaining notes are on the crystal's structure and ground state.", "The gap in r²SCAN is typically 20 to 30% too narrow, by our tests."], "structure": {"cell": {"a": 3.293, "c": 4.661}, "sites": [["B", "2g", 0, 0.5, 0.2624], ["As", "1a", 0, 0, 0], ["P", "1c", 0.5, 0.5, 0.5]], "relaxed_in": "r²SCAN", "starting_structure": "a calculated one from the Alexandria database"}, "values": {"host_band_gap_eV": 1.8, "stable_charges": [0, -1], "transition_levels": [{"charges": "0/-1", "above_valence_band_eV": 0.06, "below_conduction_band_eV": 1.75, "kind": "shallow acceptor"}], "formation_energy_with_fermi_level_at_valence_band_top_eV": {"0": 1.7, "-1": 1.76}, "formation_energy_with_fermi_level_in_mid_gap_eV": 0.85, "growth_for_these_energies": {"favours_the_defect": "most", "chemical_potentials_from_elements_at_0_K_eV": {"Be": -0.71, "B": -0.26}, "in_equilibrium_with": ["the phases into which the crystal would decompose, in its place", "elemental As", "solid BP from the Materials Project", "solid B₆P from the Materials Project", "solid BeAs₂ (structure by analogy)"]}}, "ground_state": {"method": "r²SCAN", "program": "our DFT code", "energy_above_hull_meV_per_atom": 29, "magnetic_order": "none"}, "notes_on_the_results": {"notes": ["Aligned by the mean electrostatic potential, HSE06's valence-band top lies 0.34 eV below r²SCAN's, and its conduction-band bottom 0.16 eV above r²SCAN's, whose gap is 1.31 eV with the supercell's settings. Unless it is said below, a deep level stays put while those edges move, so its depth changes by that edge's shift.", "The level (0/−1) is shallow: no deeper state of its hole was found by a search that began in PBEsol, and a hydrogen-like model with a calculated band mass of 0.35 free-electron masses binds it by roughly 0.057 eV.", "At a charge of −1, it has 2 P at 2.06 Å and 2 As at 2.11 Å, where B had 2 P at 1.98 Å and 2 As at 2.05 Å.", "These energies put the crystal 29 meV per atom above its competing phases of other formulas, which is within the functional's error, so it is taken as level with them, which narrows the chemical potentials' range or fixes them.", "With the Fermi level less than 0.05 eV below the conduction-band bottom its energy is below zero, so it would form until it had pushed the Fermi level back."]}, "run_times": {"this_property": ["Our DFT code, r²SCAN single point (4 atoms, 245 k-points): 5 s on 4 vCPUs (Intel Xeon).", "Our DFT code, HSE06 single point with band energies (4 atoms, 256 k-points, bands at 3 k-points): 16 s on 16 vCPUs (Intel Xeon).", "Our DFT code, r²SCAN single point with band energies (4 atoms, 567 k-points, bands at 4 k-points): 7 s on 4 vCPUs (Intel Xeon).", "Our DFT code, r²SCAN DFPT Γ-point phonons, permittivity and Born charges with their ground state (4 atoms, 490 k-points, 1,690-point k-mesh for the density and further k-points of its own for the field's response): 53 s on 4 vCPUs (AMD EPYC).", "pydefect, finite-size charge corrections, 7 runs: 3 s each on 4 vCPUs (AMD EPYC), summing to 21 s.", "Its runs, timed or not, include those on the perfect crystal, and any on an element, but not those behind its hull of competing phases."]}}